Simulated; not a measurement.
{"formula": "LaPd12Bi3", "space_group": "P4/mmm", "property": "electric field gradients and quadrupole couplings", "method": {"name": "r²SCAN", "program": "our DFT code", "known_error": "In our tests on 74 crystals, 83 quadrupole couplings of various elements lay typically 10% from the measured ones, and within 25% four times in five, though small ones can be far off."}, "notes": ["The gradients are for atoms at rest. Vzz is the tensor's principal value of largest size. A coupling is the size of eQVzz/h, for the isotope's tabulated quadrupole moment Q (Stone, IAEA, INDC(NDS)-0833, 2021, and for Bi arXiv:2503.19488). A site's number counts its element's sites in the structure's order. The gradients are calculated with harder PAW data than usual, which can change the gradients at elements other than Bi by about a tenth.", "Spin–orbit coupling is left out, which can move the gradients at and beside Bi. In our tests it moved some heavy elements' by next to nothing, and Bi's in Bi₂Se₃ by over half."], "caution": "Some of these results are doubtful; see the notes after them.", "values": {"sites": {"La": {"Vzz_1e21_V_per_m2": 1.48, "asymmetry": 0.0, "isotope": "139La", "quadrupole_coupling_size_MHz": 7.37, "highest_NQR_line_MHz": 1.58}, "Pd1": {"Vzz_1e21_V_per_m2": -13.2, "asymmetry": 0.0, "isotope": "105Pd", "quadrupole_coupling_size_MHz": 211, "highest_NQR_line_MHz": 63.2}, "Pd2": {"Vzz_1e21_V_per_m2": -7.2, "asymmetry": 0.0, "isotope": "105Pd", "quadrupole_coupling_size_MHz": 115, "highest_NQR_line_MHz": 34.5}, "Pd3": {"Vzz_1e21_V_per_m2": -8.41, "asymmetry": 0.0, "isotope": "105Pd", "quadrupole_coupling_size_MHz": 134, "highest_NQR_line_MHz": 40.3}, "Pd4": {"Vzz_1e21_V_per_m2": -10.7, "asymmetry": 0.09, "isotope": "105Pd", "quadrupole_coupling_size_MHz": 170, "highest_NQR_line_MHz": 51.0}, "Pd5": {"Vzz_1e21_V_per_m2": -8.38, "asymmetry": 0.02, "isotope": "105Pd", "quadrupole_coupling_size_MHz": 134, "highest_NQR_line_MHz": 40.1}, "Bi1": {"Vzz_1e21_V_per_m2": 4.56, "asymmetry": 0.0, "Vzz_axis": "along c", "isotope": "209Bi", "quadrupole_coupling_size_MHz": 46.5, "highest_NQR_line_MHz": 7.76}, "Bi2": {"Vzz_1e21_V_per_m2": 2.94, "asymmetry": 0.0, "Vzz_axis": "along c", "isotope": "209Bi", "quadrupole_coupling_size_MHz": 30.0, "highest_NQR_line_MHz": 5.0}}}, "structure": {"cell": {"a": 4.152, "c": 16.302}, "sites": [["La", "1a", 0, 0, 0], ["Pd", "1c", 0.5, 0.5, 0], ["Pd", "1d", 0.5, 0.5, 0.5], ["Pd", "2h", 0.5, 0.5, 0.2569], ["Pd", "4i", 0, 0.5, 0.1307], ["Pd", "4i", 0, 0.5, 0.377], ["Bi", "1b", 0, 0, 0.5], ["Bi", "2g", 0, 0, 0.2522]], "relaxed_in": "r²SCAN", "starting_structure": "a calculated one from the Alexandria database"}, "ground_state": {"method": "r²SCAN", "program": "our DFT code", "energy_above_hull_meV_per_atom": 33, "magnetic_order": "none"}, "notes_on_the_results": {"notes": ["At Bi1, a coarser mesh of k-points changes the gradient by 12%.", "At Bi2, a coarser mesh of k-points changes the gradient by 19%.", "By Löwdin's projections, Bi1's p orbital along the axis of Vzz holds 0.99 electrons, and the two across it 1.02 each on average; Bi2's p orbital along the axis of Vzz holds 0.99 electrons, and the two across it 1.02 each on average. These counts move charge from anions to cations, so they compare only between sites with like neighbours, and to about 0.03 electron. In our tests an imbalance of under 0.2 electron followed the gradient poorly.", "The gradient at Pd1, Pd2, Pd3, Pd4 and Pd5 is what is left of large parts that cancel. In our repeats of gradients over 0.3 × 10²¹ V/m² that passed our other checks, our DFT code's and VASP's sizes differed by over a quarter at 3 of 36 sites of Pd and 12 of 55 of Pt.", "At La, Pd1, Pd2, Pd3, Pd4 and Pd5, a coarser mesh of k-points may change the gradient by up to a quarter, or by 0.04 × 10²¹ V/m² where it is small."]}, "run_times": {"this_property": ["Our DFT code, r²SCAN single point with electric field gradients (16 atoms, 676 k-points, 800 eV cutoff): 52 s on 16 vCPUs (AMD EPYC).", "Our DFT code, r²SCAN single point with electric field gradients (16 atoms, 288 k-points, 800 eV cutoff): 2.9 min on 4 vCPUs (AMD EPYC).", "Our DFT code, r²SCAN single point (16 atoms, 768 k-points): 32 s on 16 vCPUs (AMD EPYC).", "Together these used 34 vCPU-minutes."]}}